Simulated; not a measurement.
{"material": "amorphous SiO₂/largely crystalline HfO₂ with an oxide layer of 75% B and 25% Tm", "family": "dipole layers between amorphous silica and largely crystalline hafnia", "design": {"dopant": "Tm", "codopant": "B", "share": 75}, "added_cations_1e14_per_cm2": {"B": 5.44, "Tm": 1.81}, "method": "Learned potentials made this structure. NEP89 quenched the two films, and PET-MAD relaxed them, and then, with every mass set to 25 u, melted the middle of the stack at 5000 K, held it at 3200 K for 4.5 ps, cooled it to 1400 K in 9 ps and then to 100 K, and relaxed it. r²SCAN in our DFT code at 500 eV (PAW, Γ point, dipole correction) then relaxed it for up to 12 steps, towards 0.12 eV/Å. Atoms tagged 0 stayed where the potentials put them, and those tagged 2 moved as one body. The undoped stacks' and crystalline oxides' values were calculated beforehand in our DFT code, with the same PAW files. A threshold shift is the vacuum step of a blank, which is the same stack with a layer of HfO₂, less this stack's. The learned potential is poor for open 4f shells, so it melted Lu in place of Tm, and only the DFT relaxation tells the two apart. There Tm is trivalent, with its 4f electrons held in the core, so their levels are left out of the gap.", "check_against_measurements": "This method missed its check: for six elements, differences between mean shifts were 0.32 V off, where 0.25 was allowed and predicting no change gives 0.44. That supports a large change's direction, and not its size. The other quantities are unchecked. No measured shift was compared for B. No measured shift was compared for Tm.", "limits": "There is no silicon channel, gate metal or fixed charge, and the layer was put at the interface by hand. The potentials have no explicit long-range electrostatics. PET-MAD's energies favour large dipoles more than r²SCAN's do, so it probably exaggerates differences between layers. The slab's free faces can set its gap. The melt's height is fixed by an assumed volume for each oxide, which the added thickness mostly repeats.", "note": "This is one small glass. Its step scatters from glass to glass by 0.6 to 1.2 V, depending on the layer, so only the mean of many is a prediction. A state's shares are as our DFT code divides it among the atoms, and another division would give other shares.", "caution": "Some of these results are doubtful; see the notes after them.", "zero_of_the_shifts": "The blank only adds HfO₂ to HfO₂, which should shift nothing, yet its vacuum step lies 0.26 ± 0.05 V from that of the stack with no layer, for an unknown cause. So the zero of these shifts is unsure by about that much, and those from the blank were mostly more negative than the measured ones. This layer's mean shift is negative from the blank and positive from the stack with no layer, so the calculation doesn't show which way it moves a threshold.", "threshold_shift_of_all_cells_V": {"mean": -0.228, "standard_error": 0.086, "cells": 127, "mean_from_the_stack_with_no_layer": 0.036}, "r2SCAN": {"vacuum_step_hafnia_less_silica_eV": -1.122, "slab_gap_eV": 4.181, "highest_filled_state_shares": {"Si": 0.0, "O": 0.94, "Hf": 0.05, "B": 0.0, "Tm": 0.01}, "lowest_empty_state_shares": {"Si": 0.0, "O": 0.39, "Hf": 0.6, "B": 0.0, "Tm": 0.0}, "threshold_shift_V": -0.251, "largest_force_left_eV_per_angstrom": 0.09, "dopants": {"B": {"effective_coordination_number": 2.77, "oxygen_bond_angstrom": 1.348, "share_of_its_oxygens_on_Si": 0.44, "share_of_its_oxygens_on_Hf": 0.5}, "Tm": {"effective_coordination_number": 5.75, "oxygen_bond_angstrom": 2.263, "share_of_its_oxygens_on_Si": 0.0, "share_of_its_oxygens_on_Hf": 0.91}}, "Si_O_Si_bridges": 43, "oxygens_on_one_Si": 10, "O_O_bonds": 0}, "structure_from_the_learned_potentials": {"cell_angstrom": [10.5, 10.5, 29.0], "elements": "Si Si Si O Si O Si O O O O Si Si Si Si O O Si O Si Si O O Si O Si O O Si O O Si O Si O Si Si O Si Si Si O O O O O O O O Si O O O O Si O O O O O O O O O O O O O O O O O O Hf Hf O O O O O O O O O Hf O O O O O O O O Hf O O O Hf O Hf O O Hf O Hf Hf Hf O O O Hf O O Hf Hf O O Hf O O Hf Hf O O O Hf Hf O O Hf Hf O Hf O O O O Hf Hf O O Hf O O O O O B B O O O Tm O B O O B B B O O Tm O", "tags": "10111100011101110101110110100110100001000111000001010100100100000101011121111211211122212221211122121122112222222211222211212111121121211212122111111111111111111111", "positions_angstrom": [[3.345, 7.592, 11.12], [4.583, 10.281, 6.372], [5.642, 6.044, 11.267], [1.034, 10.368, 11.183], [9.453, 8.303, 12.344], [8.213, 3.662, 10.36], [7.96, 3.932, 8.758], [3.571, 0.845, 5.614], [2.392, 4.998, 7.876], [2.269, 3.082, 12.87], [6.084, 6.896, 9.948], [7.879, 6.003, 13.35], [2.43, 1.911, 6.131], [2.646, 10.306, 11.265], [4.283, 3.371, 10.457], [3.053, 0.989, 10.223], [4.439, 0.126, 7.975], [1.682, 4.154, 11.696], [9.932, 1.533, 7.631], [9.229, 4.607, 11.185], [10.044, 0.515, 11.477], [4.546, 6.988, 11.996], [4.771, 2.489, 9.153], [3.018, 10.07, 14.448], [5.184, 4.668, 10.583], [3.667, 1.329, 8.777], [3.165, 6.539, 9.921], [2.744, 3.464, 5.703], [8.448, 7.494, 6.929], [8.132, 7.572, 12.932], [3.168, 8.586, 15.117], [3.612, 7.319, 6.659], [2.081, 7.787, 12.107], [7.721, 10.218, 6.191], [0.664, 5.128, 6.01], [2.115, 6.365, 8.708], [6.062, 6.389, 8.398], [10.31, 1.727, 12.53], [2.249, 4.91, 6.252], [8.604, 1.15, 8.484], [9.87, 1.815, 6.027], [2.728, 3.919, 10.491], [3.249, 10.307, 12.811], [8.921, 5.97, 10.327], [9.361, 3.34, 5.689], [0.924, 1.578, 5.562], [7.606, 2.42, 8.299], [9.434, 7.773, 8.207], [8.337, 8.736, 5.889], [9.795, 7.128, 9.628], [4.711, 6.505, 7.538], [4.431, 2.552, 11.846], [7.852, 10.403, 7.803], [9.314, 9.903, 12.478], [9.651, 4.77, 6.433], [9.295, 4.494, 8.006], [0.714, 6.41, 9.444], [6.132, 10.405, 5.846], [3.072, 6.178, 5.603], [8.991, 4.944, 12.748], [4.128, 8.732, 6.073], [7.008, 7.414, 7.623], [8.808, 6.131, 6.099], [6.715, 4.896, 8.387], [2.352, 7.602, 7.669], [9.771, 8.265, 10.744], [8.712, 0.802, 5.447], [3.437, 9.079, 10.531], [2.51, 1.845, 7.758], [9.193, 0.823, 10.052], [6.587, 5.606, 12.472], [0.219, 3.979, 11.059], [8.592, 1.696, 23.479], [3.167, 7.157, 19.406], [8.75, 10.483, 19.359], [1.853, 6.994, 16.24], [9.647, 0.642, 17.684], [8.561, 3.447, 21.525], [6.293, 8.675, 15.862], [4.775, 8.566, 19.76], [0.907, 8.682, 23.553], [1.858, 5.652, 18.873], [5.828, 4.357, 16.875], [2.022, 0.02, 17.595], [4.716, 5.185, 22.009], [8.595, 8.689, 23.489], [8.559, 10.436, 21.533], [1.607, 5.54, 12.544], [5.836, 3.438, 21.713], [3.346, 1.689, 23.491], [8.564, 6.947, 21.523], [1.947, 1.724, 19.431], [0.591, 6.941, 21.724], [0.979, 1.602, 17.42], [3.804, 7.724, 17.354], [7.354, 4.859, 19.288], [3.347, 8.68, 23.479], [7.305, 6.938, 23.105], [7.674, 0.166, 15.196], [9.972, 5.193, 22.01], [9.386, 8.62, 19.819], [2.189, 2.449, 15.894], [7.3, 3.442, 23.105], [3.312, 6.918, 21.531], [8.382, 6.8, 19.449], [3.144, 0.099, 19.267], [9.972, 8.688, 22.022], [3.306, 10.442, 21.534], [3.307, 3.429, 21.525], [3.345, 5.176, 23.485], [9.972, 1.69, 22.017], [0.905, 1.691, 23.547], [0.902, 5.19, 23.543], [7.303, 10.44, 23.113], [7.434, 5.47, 16.869], [4.559, 10.415, 17.587], [0.584, 3.44, 21.727], [2.056, 10.436, 23.122], [6.156, 8.686, 23.537], [0.585, 10.438, 21.739], [2.503, 3.706, 19.56], [0.862, 1.958, 14.267], [6.151, 5.189, 23.534], [9.723, 1.686, 20.026], [8.592, 5.197, 23.476], [8.917, 3.438, 19.355], [4.066, 3.46, 16.021], [0.525, 3.469, 18.467], [9.807, 5.331, 19.857], [2.055, 6.932, 23.116], [0.244, 5.31, 17.635], [7.18, 9.885, 18.395], [4.715, 1.69, 22.015], [2.186, 8.764, 19.628], [6.153, 1.695, 23.538], [7.502, 2.153, 18.7], [3.576, 3.384, 18.006], [4.723, 8.684, 22.012], [5.693, 8.713, 17.937], [5.831, 10.439, 21.728], [8.85, 4.028, 17.243], [2.056, 3.436, 23.114], [5.837, 6.934, 21.714], [4.282, 5.085, 19.908], [7.702, 5.797, 14.929], [4.587, 1.666, 19.926], [1.511, 0.148, 14.594], [3.745, 2.859, 12.97], [4.722, 0.711, 16.462], [3.277, 5.231, 15.494], [4.17, 0.413, 15.233], [6.775, 7.024, 18.13], [5.629, 3.364, 18.955], [5.462, 1.851, 16.571], [7.007, 9.641, 15.469], [0.906, 4.941, 15.82], [0.069, 7.347, 13.103], [1.239, 6.865, 12.606], [2.98, 7.825, 16.245], [2.051, 5.689, 15.76], [4.338, 2.996, 14.118], [9.224, 6.598, 17.612], [8.136, 1.766, 16.602], [10.066, 2.085, 15.678]]}, "structure_after_r2SCAN": {"cell_angstrom": [10.5, 10.5, 29.0], "elements": "Si Si Si O Si O Si O O O O Si Si Si Si O O Si O Si Si O O Si O Si O O Si O O Si O Si O Si Si O Si Si Si O O O O O O O O Si O O O O Si O O O O O O O O O O O O O O O O O O Hf Hf O O O O O O O O O Hf O O O O O O O O Hf O O O Hf O Hf O O Hf O Hf Hf Hf O O O Hf O O Hf Hf O O Hf O O Hf Hf O O O Hf Hf O O Hf Hf O Hf O O O O Hf Hf O O Hf O O O O O B B O O O Tm O B O O B B B O O Tm O", "tags": "10111100011101110101110110100110100001000111000001010100100100000101011121111211211122212221211122121122112222222211222211212111121121211212122111111111111111111111", "positions_angstrom": [[3.282, 7.688, 11.136], [4.583, 10.281, 6.372], [5.548, 6.099, 11.21], [0.902, 10.523, 11.142], [9.41, 8.333, 12.295], [8.116, 3.702, 10.371], [7.96, 3.932, 8.758], [3.571, 0.845, 5.614], [2.392, 4.998, 7.876], [2.072, 3.138, 12.728], [6.057, 6.943, 9.922], [7.751, 6.069, 13.268], [2.43, 1.911, 6.131], [2.503, 10.414, 11.23], [4.204, 3.41, 10.406], [2.989, 1.06, 10.198], [4.439, 0.126, 7.975], [1.578, 4.218, 11.541], [9.932, 1.533, 7.631], [9.13, 4.648, 11.183], [9.886, 0.574, 11.443], [4.525, 7.105, 11.968], [4.771, 2.489, 9.153], [2.568, 10.392, 14.349], [5.042, 4.75, 10.503], [3.667, 1.329, 8.777], [3.109, 6.616, 9.95], [2.744, 3.464, 5.703], [8.448, 7.494, 6.929], [8.053, 7.596, 12.769], [2.601, 8.917, 15.02], [3.612, 7.319, 6.659], [2.049, 7.861, 12.165], [7.721, 10.218, 6.191], [0.664, 5.128, 6.01], [2.115, 6.365, 8.708], [6.062, 6.389, 8.398], [9.949, 1.881, 12.38], [2.249, 4.91, 6.252], [8.604, 1.15, 8.484], [9.87, 1.815, 6.027], [2.639, 3.946, 10.363], [3.031, 10.481, 12.773], [8.87, 6.02, 10.327], [9.361, 3.34, 5.689], [0.924, 1.578, 5.562], [7.606, 2.42, 8.299], [9.434, 7.773, 8.207], [8.337, 8.736, 5.889], [9.803, 7.128, 9.62], [4.711, 6.505, 7.538], [4.302, 2.655, 11.837], [7.852, 10.403, 7.803], [9.225, 9.925, 12.438], [9.651, 4.77, 6.433], [9.295, 4.494, 8.006], [0.688, 6.36, 9.4], [6.132, 10.405, 5.846], [3.072, 6.178, 5.603], [8.898, 4.977, 12.759], [4.128, 8.732, 6.073], [7.008, 7.414, 7.623], [8.808, 6.131, 6.099], [6.715, 4.896, 8.387], [2.352, 7.602, 7.669], [9.853, 8.277, 10.725], [8.712, 0.802, 5.447], [3.306, 9.17, 10.535], [2.51, 1.845, 7.758], [9.076, 0.804, 10.023], [6.515, 5.588, 12.358], [0.104, 4.019, 10.967], [7.844, 2.158, 23.267], [2.456, 7.552, 19.223], [8.027, 10.968, 19.143], [1.184, 7.352, 16.081], [8.969, 1.068, 17.476], [7.814, 3.909, 21.313], [5.601, 9.099, 15.677], [4.056, 9.019, 19.573], [0.16, 9.144, 23.341], [1.13, 6.093, 18.683], [5.16, 4.843, 16.61], [1.327, 0.406, 17.382], [3.969, 5.646, 21.797], [7.848, 9.15, 23.277], [7.812, 10.897, 21.321], [1.498, 5.608, 12.364], [5.089, 3.9, 21.501], [2.599, 2.151, 23.279], [7.817, 7.408, 21.311], [1.269, 2.149, 19.182], [-0.156, 7.402, 21.512], [0.321, 2.002, 17.238], [3.15, 8.042, 17.215], [6.68, 5.276, 18.952], [2.6, 9.141, 23.267], [6.558, 7.399, 22.893], [6.894, 0.647, 15.008], [9.224, 5.654, 21.798], [8.68, 9.098, 19.609], [1.632, 2.839, 15.717], [6.553, 3.904, 22.893], [2.565, 7.38, 21.319], [7.745, 7.291, 19.223], [2.426, 0.487, 19.083], [9.224, 9.149, 21.81], [2.559, 10.903, 21.322], [2.56, 3.89, 21.313], [2.598, 5.637, 23.273], [9.225, 2.152, 21.805], [0.158, 2.152, 23.335], [0.155, 5.652, 23.331], [6.556, 10.901, 22.901], [6.801, 5.882, 16.723], [3.853, 10.818, 17.476], [-0.163, 3.902, 21.515], [1.309, 10.898, 22.91], [5.409, 9.147, 23.325], [-0.162, 10.899, 21.527], [1.812, 4.148, 19.343], [0.409, 2.31, 14.101], [5.404, 5.65, 23.322], [9.042, 2.142, 19.81], [7.845, 5.658, 23.264], [8.258, 3.889, 19.138], [3.414, 3.968, 15.816], [-0.136, 3.907, 18.252], [9.095, 5.779, 19.654], [1.308, 7.394, 22.904], [-0.412, 5.733, 17.378], [6.47, 10.316, 18.194], [3.968, 2.151, 21.803], [1.469, 9.172, 19.414], [5.406, 2.157, 23.326], [6.864, 2.56, 18.46], [2.886, 3.937, 17.78], [3.976, 9.145, 21.8], [5.002, 9.123, 17.772], [5.084, 10.901, 21.516], [8.228, 4.419, 17.028], [1.308, 3.898, 22.902], [5.09, 7.396, 21.502], [3.555, 5.559, 19.709], [7.394, 6.011, 14.819], [3.859, 2.143, 19.713], [1.08, 0.511, 14.354], [3.547, 3.019, 12.903], [4.052, 1.172, 16.409], [2.582, 5.668, 15.127], [3.652, 0.803, 15.145], [6.138, 7.485, 17.939], [4.951, 3.734, 18.675], [4.706, 2.343, 16.599], [6.261, 10.099, 15.274], [0.233, 5.316, 15.552], [0.006, 7.389, 13.093], [1.172, 6.925, 12.557], [2.337, 8.153, 16.112], [1.359, 6.085, 15.49], [4.073, 3.358, 14.048], [8.591, 7.036, 17.402], [7.559, 2.232, 16.351], [9.521, 2.408, 15.439]]}, "notes_on_the_results": {"known_limit": "Where our DFT code holds a lanthanide's 4f shell in the core, it uses pslibrary's PAW files with an added f projector. That projector was set by agreement with VASP, so a repeat in VASP isn't wholly independent. "}, "run_times": ["melt and quench of 2 cells with the learned potential PET-MAD, 64 runs (164 atoms): 2,099 to 4,952 s each on 4 vCPUs (AMD EPYC, Intel Xeon).", "r²SCAN relaxation in our DFT code, 128 runs (164 atoms): 104 to 811 s each on 16 vCPUs (AMD EPYC, Intel Xeon).", "HSE06 single point in our DFT code, 4 runs (164 atoms): 453 to 1,046 s each on 16 vCPUs (AMD EPYC, Intel Xeon)."]}